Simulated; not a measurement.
{"title": "SiHCl₃(g) → SiCl₃* + H*, at the two atoms of one dimer (bare Ge and bare Ge) on Si(001)-2×1", "sort": "dissociative adsorption", "process": "epitaxy on Si from the vapour, or its doping, pretreatment or contamination", "equation": "SiHCl₃(g) → SiCl₃* + H*", "surface": "Si(001)-2×1: rows of dimers, eight to a cell. It is clean. The site is the two atoms of one dimer (Ge and Ge), which are bare. In the equation, * marks a group on the surface.", "molecules": ["trichlorosilane"], "series": [{"series": "dissociative adsorption, as the reaction changes (crystal: Si; face: (001)-2×1; cover of the other sites: none; at the two atoms of one dimer (bare Ge and bare Ge))", "what_changes": "the reaction", "here": "SiHCl₃(g) → SiCl₃* + H*"}, {"series": "dissociative adsorption, as the site's atoms change (reaction: SiHCl₃(g) → SiCl₃* + H*; crystal: Si; face: (001)-2×1; cover of the other sites: none; site: the two atoms of one dimer)", "what_changes": "the site's atoms", "here": "at the two atoms of one dimer (bare Ge and bare Ge)"}, {"series": "dissociative adsorption, as the cover of the other sites changes (reaction: SiHCl₃(g) → SiCl₃* + H*; crystal: Si; face: (001)-2×1; at the two atoms of one dimer (bare Ge and bare Ge))", "what_changes": "the cover of the other sites", "here": "none"}, {"series": "dissociative adsorption, as the site changes (reaction: SiHCl₃(g) → SiCl₃* + H*; crystal: Si; face: (001)-2×1; cover of the other sites: none; site's atoms: Ge and Ge)", "what_changes": "the site", "here": "at the two atoms of one dimer (bare Ge and bare Ge)"}], "method": {"slab": "The slab has 7 atomic layers, and was built at the bulk's r²SCAN+rVV10 lattice constants. Its lowest two layers are held, as is the underside's ending of H. The top's reconstruction and cover were chosen, and weren't tested against others. For this record DFT relaxed all but the 64 held atoms of the slab's 144 (Ge₂Si₁₁₀H₃₂), in a periodic cell of 15.37 by 15.37 Å at 90° (2.36 nm²) that is 27.5 Å high.", "dft": "Plane-wave PAW DFT in our DFT code, with a cutoff of 510 eV (around which the plane waves fade out), the single k-point (0.25, 0.25), Gaussian smearing of 0.02 eV and a dipole correction. Each gas is one molecule in a box, at the same cutoff. Structures were converged on r²SCAN+rVV10's own forces, to 0.03 eV/Å unless a doubt says otherwise, by our optimiser, in which a learned potential only chooses the next point. Each energy is then a single point with a search for lower electronic states, magnetic ones included. The values in HSE06-D3(BJ), rev-vdW-DF2 and RPBE are such single points on r²SCAN+rVV10's structures, and not those methods' own minima or saddles. RPBE has no dispersion term, so can put a state that dispersion binds, as it does a large adsorbed molecule, far too high.", "search": "Paths were searched with the potential PET-MAD (PET-MAD-S 1.6, learned from r²SCAN without spin), with D3(BJ) added. From 2 choices of reacting atoms it relaxed 195 poses with the bonds half made, tried to climb from 10 of them to saddles, and drove the bonds from 20 other starts, and found 16 paths, repeats included. Some of those tries were on this slab with its other bare atoms of group IV capped by H, since the potential can let them catch the fragments. A saddle from there was only a first guess on the bare slab. 2 of the lowest paths were then tried in DFT. The record gives one that runs downhill from the gas if there is one, and otherwise the lowest, preferring those without side reactions. Each saddle has a negative curvature in DFT, and was followed down on both sides. A lower path, or another reaction altogether, may exist. Any barrier between the gas and the path's start wasn't searched for in DFT.", "zero_point_terms": "They are harmonic, from the vibrations of 11 atoms at and around the reacting bonds, with all the others held. Each is for r²SCAN+rVV10's own states, and needn't suit a method whose value is between others.", "warnings": "The optimiser's points go through the program's interface for dynamics, which can warn of a trajectory's energy whenever the search jumps to an unrelated structure. A real change of electronic state at a given structure shows against its single point, and is then listed as a doubt."}, "known_errors": ["This sort of step missed our check against measurements. Against 3 measured activation energies of hydrides' and HCl's sticking on Si(001) and Ge(001), with zero-point terms added and the lowest of our mechanisms for each, r²SCAN+rVV10 was off by 0.33 eV on average (98% of their mean size), and too low in each. On the same structures the error was 0.26 eV (77%) in HSE06-D3(BJ), 0.21 eV (62%) in rev-vdW-DF2, 0.19 eV (57%) in RPBE. An apparent activation energy of sticking is only a rough measure of the saddle's energy from the gas.", "In 94 random steps of this kind, a second search with two to four times the tries found a path more than 0.1 eV lower, or one with no barrier, in 6, where barriers averaged 1.0 eV. Six slower ones hadn't ended, and neither search can find a mechanism that wasn't among its routes.", "On our structures, mostly of non-metals, VASP's single points repeated 133 of r²SCAN+rVV10's barriers to 0.008 eV on average (1% of their mean size), and 159 reaction energies to 0.012 eV (1%). A finer k-mesh moved such values by under 0.01 eV on average (under 1%), and by 0.17 eV at most.", "Energies are electronic ones, extrapolated to no smearing, with no zero-point, thermal or entropy terms and no spin–orbit coupling. They hold for this slab and coverage, and the slab's size wasn't varied for this case."], "reacting_bonds": {"site_and_mechanism": "SiCl₃ goes to a surface Ge atom and H to the other", "bonds_to_form": ["Si145–Ge12", "H149–Ge11"], "bonds_to_break": ["Si145–H149"]}, "outcome": "One saddle was found on the path.", "values": [{"quantity": "barrier", "definition": "The energy of the saddle less that of the adsorbed complex. The path itself starts 0.12 eV above the latter, and no barrier between those two was calculated.", "eV": {"r²SCAN+rVV10": 0.59, "HSE06-D3(BJ)": 0.67, "rev-vdW-DF2": 0.65, "RPBE": 0.63}, "agreement": "The slab's 3 methods with dispersion span 0.08 eV, or 14% of r²SCAN+rVV10's value.", "zero_point_term_to_add_eV": {"r²SCAN+rVV10": -0.05}}, {"quantity": "saddle's energy from the gas", "definition": "The energy of the saddle less that of the reactants apart. It's negative where the saddle lies below the gas's level.", "eV": {"r²SCAN+rVV10": 0.13, "HSE06-D3(BJ)": 0.05, "rev-vdW-DF2": 0.2, "RPBE": 0.83}, "agreement": "The slab's 3 methods with dispersion agree on the sign, and span 0.15 eV, or 115% of r²SCAN+rVV10's value. RPBE, without dispersion, has the same sign as r²SCAN+rVV10.", "zero_point_term_to_add_eV": {"r²SCAN+rVV10": -0.04}}, {"quantity": "reverse barrier", "definition": "The energy of the saddle less that of the path's end.", "eV": {"r²SCAN+rVV10": 2.0, "HSE06-D3(BJ)": 2.08, "rev-vdW-DF2": 1.77, "RPBE": 1.68}, "agreement": "The slab's 3 methods with dispersion span 0.31 eV, or 16% of r²SCAN+rVV10's value.", "zero_point_term_to_add_eV": {"r²SCAN+rVV10": -0.04}}, {"quantity": "largest rise", "definition": "Each method's own largest rise from one state to a later one, between the reactants and the products, among the states that it calculated. In r²SCAN+rVV10 it's from the adsorbed complex to the saddle.", "eV": {"r²SCAN+rVV10": 0.59, "HSE06-D3(BJ)": 0.67, "rev-vdW-DF2": 0.65, "RPBE": 0.83}, "agreement": "The slab's 3 methods with dispersion span 0.08 eV, or 14% of r²SCAN+rVV10's value.", "zero_point_term_to_add_eV": {"r²SCAN+rVV10": -0.05}}, {"quantity": "adsorption energy", "definition": "The energy of the adsorbed complex less that of the reactants apart. It's negative where the gas binds, before it reacts. Only places near the reacting sites were searched.", "eV": {"r²SCAN+rVV10": -0.46, "HSE06-D3(BJ)": -0.62, "rev-vdW-DF2": -0.45, "RPBE": 0.2}, "agreement": "The slab's 3 methods with dispersion agree on the sign, and span 0.17 eV, or 37% of r²SCAN+rVV10's value. RPBE, without dispersion, has the opposite sign to r²SCAN+rVV10.", "zero_point_term_to_add_eV": {"r²SCAN+rVV10": 0.01}}, {"quantity": "reaction energy", "definition": "The energy of the path's end less that of the reactants apart. It's negative where the step releases energy. The product is the minimum in which this path ends, and may not be the lowest.", "eV": {"r²SCAN+rVV10": -1.86, "HSE06-D3(BJ)": -2.03, "rev-vdW-DF2": -1.57, "RPBE": -0.85}, "agreement": "The slab's 3 methods with dispersion agree on the sign, and span 0.46 eV, or 25% of r²SCAN+rVV10's value. RPBE, without dispersion, has the same sign as r²SCAN+rVV10.", "zero_point_term_to_add_eV": {"r²SCAN+rVV10": 0.0}}], "rate_constants": {"about": "log₁₀ of rates in s⁻¹ over one saddle at one site, by harmonic transition-state theory. Each takes its method's energies, and r²SCAN+rVV10's quantum vibrations of the atoms that the zero-point terms cover, with those under 50 cm⁻¹ raised to that. The spread is that of the methods with dispersion. It isn't the whole error, since tunnelling, other paths, anharmonic motion and the other atoms' entropy are left out. None is given where a barrier is too low for the theory, or from a molecule that the method binds by under 3kT. They haven't been checked against measurements, and aren't rates of growth or etching.", "tables": [{"of": "From the gas over the saddle. It's for a free site and an ideal gas at 1 Torr, and holds while adsorbed molecules mostly desorb again. None is given where they would mostly fill the site.", "rates": [{"celsius": 400, "log10_per_second": {"r²SCAN+rVV10": -0.2, "HSE06-D3(BJ)": 0.4, "rev-vdW-DF2": -0.7, "RPBE": -5.4}, "spread_in_decades": 1.1}, {"celsius": 600, "log10_per_second": {"r²SCAN+rVV10": 0.2, "HSE06-D3(BJ)": 0.7, "rev-vdW-DF2": -0.2, "RPBE": -3.9}, "spread_in_decades": 0.9}, {"celsius": 800, "log10_per_second": {"r²SCAN+rVV10": 0.4, "HSE06-D3(BJ)": 0.8, "rev-vdW-DF2": 0.1, "RPBE": -2.8}, "spread_in_decades": 0.7}, {"celsius": 1000, "log10_per_second": {"r²SCAN+rVV10": 0.7, "HSE06-D3(BJ)": 1.0, "rev-vdW-DF2": 0.4, "RPBE": -2.1}, "spread_in_decades": 0.6}]}, {"of": "From the adsorbed complex over the saddle. The molecule can desorb instead, so this doesn't rank gases by how readily they react.", "rates": [{"celsius": 400, "log10_per_second": {"r²SCAN+rVV10": 7.7, "HSE06-D3(BJ)": 7.1, "rev-vdW-DF2": 7.3, "RPBE": null}, "spread_in_decades": 0.6}, {"celsius": 600, "log10_per_second": {"r²SCAN+rVV10": 8.6, "HSE06-D3(BJ)": 8.2, "rev-vdW-DF2": 8.3, "RPBE": null}, "spread_in_decades": 0.4}, {"celsius": 800, "log10_per_second": {"r²SCAN+rVV10": 9.2, "HSE06-D3(BJ)": 8.9, "rev-vdW-DF2": 9.0, "RPBE": null}, "spread_in_decades": 0.3}, {"celsius": 1000, "log10_per_second": {"r²SCAN+rVV10": 9.6, "HSE06-D3(BJ)": 9.3, "rev-vdW-DF2": 9.4, "RPBE": null}, "spread_in_decades": 0.3}]}, {"of": "Backwards from the path's end over the saddle.", "rates": [{"celsius": 400, "log10_per_second": {"r²SCAN+rVV10": -1.8, "HSE06-D3(BJ)": -2.4, "rev-vdW-DF2": -0.1, "RPBE": 0.5}, "spread_in_decades": 2.3}, {"celsius": 600, "log10_per_second": {"r²SCAN+rVV10": 1.6, "HSE06-D3(BJ)": 1.1, "rev-vdW-DF2": 2.9, "RPBE": 3.4}, "spread_in_decades": 1.8}, {"celsius": 800, "log10_per_second": {"r²SCAN+rVV10": 3.7, "HSE06-D3(BJ)": 3.3, "rev-vdW-DF2": 4.8, "RPBE": 5.2}, "spread_in_decades": 1.5}, {"celsius": 1000, "log10_per_second": {"r²SCAN+rVV10": 5.1, "HSE06-D3(BJ)": 4.8, "rev-vdW-DF2": 6.1, "RPBE": 6.4}, "spread_in_decades": 1.3}]}]}, "notes": ["HSE06-D3(BJ)'s values are less sure, since the program warned of the surface before the step, the saddle, the path's end and the adsorbed complex (dispersion reference change)."], "states": {"about": "All of these are r²SCAN+rVV10's, unless a key names another method. An atom's number is its place in the cell, and a bonded neighbour is any atom within about 1.3 times the sum of the covalent radii, which at a saddle can be a mere contact. Energies count from the surface before the step, with any arriving gas far away. An imaginary wavenumber is from DFT's curvature along a direction that the optimiser's model gave, so its size is a lower limit. Stiff vibrations are the harmonic ones above 1300 cm⁻¹, of the atoms around the reacting bonds alone. Bader's charges are left out where their basins were doubtful, and on a slab with covalent bonds between like atoms, where their signs can mislead. Löwdin's are on another scale, and are too positive by the electrons that their orbitals miss, as their mean shows. A slab's gap and edges are those of the whole thin slab at its k-points, surface states and underside included, so they aren't the material's own. Those points omit Γ, so they can overstate even the slab's gap, and serve only to compare states. Where a molecule has no bound empty level, its LUMO is a state of its box. The dipole is the whole cell's, and is positive where its positive end is on top.", "in_order": [{"state": "the surface before the step", "is": "a minimum", "bonded_neighbours_Å": {"Ge11": "Si23 2.38, Si27 2.38, Ge12 2.52", "Ge12": "Si28 2.47, Si24 2.47, Ge11 2.52"}, "loewdin_charges_e": {"Ge11": 0.19, "Ge12": -0.13, "mean of all atoms": 0.04}, "gap_eV": {"r²SCAN+rVV10": 0.61, "HSE06-D3(BJ)": 0.98}, "band_edges_from_the_vacuum_eV": {"r²SCAN+rVV10": {"highest_filled": -5.32, "lowest_empty": -4.72}, "HSE06-D3(BJ)": {"highest_filled": -5.48, "lowest_empty": -4.5}}, "dipole_e_Å": -0.29}, {"state": "the arriving gas", "is": "a molecule of SiHCl₃", "lengths_Å": {"Si145–H149": 1.47}, "stiff_vibrations_per_cm": [2303], "bonded_neighbours_Å": {"Si145": "H149 1.47, Cl148 2.03, Cl146 2.03, Cl147 2.03", "H149": "Si145 1.47"}, "loewdin_charges_e": {"Si145": 1.09, "H149": -0.08, "mean of all atoms": 0.07}, "homo_lumo_gap_eV": {"r²SCAN+rVV10": 7.45, "HSE06-D3(BJ)": 8.21}}, {"state": "the adsorbed complex", "is": "a minimum off the path, the lowest that was found with the gas whole, which may lie at another site", "energy_eV": -0.46, "lengths_Å": {"Si145–H149": 1.46, "Cl147–Ge11": 2.92, "Cl148–Si15": 3.84}, "stiff_vibrations_per_cm": [2310], "bonded_neighbours_Å": {"Ge11": "Si27 2.39, Si23 2.39, Ge12 2.54", "Si15": "Si16 2.33, Si31 2.37, Si27 2.38", "Si145": "H149 1.46, Cl146 2.02, Cl148 2.03, Cl147 2.06", "Cl147": "Si145 2.06", "Cl148": "Si145 2.03", "H149": "Si145 1.46"}, "loewdin_charges_e": {"Ge11": 0.18, "Si15": -0.17, "Si145": 1.07, "Cl147": -0.15, "Cl148": -0.19, "H149": -0.07, "mean of all atoms": 0.04}, "gap_eV": {"r²SCAN+rVV10": 0.62, "HSE06-D3(BJ)": 1.0}, "dipole_e_Å": -0.05}, {"state": "the path's start", "is": "a minimum", "energy_eV": -0.34, "lengths_Å": {"Si145–Ge12": 4.21, "H149–Ge11": 2.08, "Si145–H149": 1.5}}, {"state": "the saddle", "is": "a saddle", "energy_eV": 0.13, "lengths_Å": {"Si145–Ge12": 2.8, "H149–Ge11": 1.81, "Si145–H149": 1.61}, "angles_deg": {"H149–Si145–Ge12": 75, "Si145–H149–Ge11": 132}, "imaginary_wavenumber_per_cm": 95, "stiff_vibrations_per_cm": [1399], "bonded_neighbours_Å": {"Ge11": "H149 1.81, Si27 2.39, Si23 2.39, Ge12 2.51", "Ge12": "Si28 2.42, Si24 2.42, Si145 2.80, Ge11 2.51", "Si145": "H149 1.61, Cl146 2.05, Cl148 2.05, Cl147 2.08, Ge12 2.80", "H149": "Si145 1.61, Ge11 1.81"}, "loewdin_charges_e": {"Ge11": 0.16, "Ge12": -0.16, "Si145": 1.01, "H149": -0.09, "mean of all atoms": 0.04}, "gap_eV": {"r²SCAN+rVV10": 0.64, "HSE06-D3(BJ)": 1.02}, "dipole_e_Å": -0.53}, {"state": "the path's end", "is": "a minimum", "energy_eV": -1.86, "lengths_Å": {"Si145–Ge12": 2.35, "H149–Ge11": 1.54, "Si145–H149": 4.01}, "stiff_vibrations_per_cm": [2068], "bonded_neighbours_Å": {"Ge11": "H149 1.54, Si23 2.40, Si27 2.40, Ge12 2.49", "Ge12": "Si145 2.35, Si24 2.39, Si28 2.39, Ge11 2.49", "Si145": "Cl146 2.04, Cl147 2.04, Cl148 2.06, Ge12 2.35", "H149": "Ge11 1.54"}, "loewdin_charges_e": {"Ge11": 0.07, "Ge12": -0.09, "Si145": 0.95, "H149": 0.0, "mean of all atoms": 0.04}, "gap_eV": {"r²SCAN+rVV10": 0.65, "HSE06-D3(BJ)": 1.03}, "dipole_e_Å": -0.39}]}, "structures": {"about": "Positions in Å of the reacting groups and the atoms that hold them, with the vacuum along +z. The slab is periodic in its plane, so two bonded atoms may be printed a cell apart. The minima and saddles are r²SCAN+rVV10's.", "the path's start": "Ge11 8.60 7.69 14.68; Ge12 11.02 7.69 15.45; Si23 7.78 5.63 13.78; Si24 11.44 5.88 13.82; Si27 7.79 9.74 13.77; Si28 11.44 9.50 13.82; Si145 7.68 7.75 18.00; Cl146 8.54 6.02 18.57; Cl147 5.78 7.89 18.68; Cl148 8.78 9.34 18.59; H149 7.60 7.76 16.50", "the saddle": "Ge11 8.47 7.69 14.69; Ge12 10.92 7.69 15.23; Si23 7.77 5.59 13.78; Si24 11.46 5.81 13.79; Si27 7.77 9.77 13.77; Si28 11.46 9.57 13.79; Si145 9.50 7.72 17.64; Cl146 10.38 5.92 18.07; Cl147 7.98 7.78 19.05; Cl148 10.50 9.45 18.09; H149 8.36 7.74 16.50", "the path's end": "Ge11 8.27 7.69 15.01; Ge12 10.76 7.69 15.00; Si23 7.80 5.67 13.79; Si24 11.43 5.76 13.74; Si27 7.80 9.70 13.79; Si28 11.43 9.61 13.74; Si145 11.76 7.70 17.13; Cl146 11.19 6.06 18.20; Cl147 11.23 9.39 18.15; Cl148 13.81 7.67 16.99; H149 7.80 7.69 16.47"}, "run_times": ["relaxations with the learned potential PET-MAD and D3(BJ) (144 atoms): 112 s on 8 vCPUs (AMD EPYC).", "r²SCAN+rVV10 relaxation in our DFT code, with the learned potential PET-MAD choosing the steps, 6 runs (144 to 149 atoms): 55 to 171 s each on 16 vCPUs (AMD EPYC).", "r²SCAN+rVV10 single point in our DFT code, with a search for lower electronic states, 9 runs (144 to 149 atoms): 121 to 279 s each on 16 vCPUs (AMD EPYC).", "search for the step's paths with the learned potential PET-MAD and D3(BJ), 2 runs (149 to 163 atoms): 1,233 to 3,212 s each on 16 vCPUs (Intel Xeon).", "r²SCAN+rVV10 relaxation of a molecule in our DFT code, with the learned potential PET-MAD choosing the steps (5 atoms): 15 s on 8 vCPUs (AMD EPYC).", "r²SCAN+rVV10 single point of a molecule in our DFT code, with a search for lower electronic states (5 atoms): 18 s on 8 vCPUs (AMD EPYC).", "r²SCAN+rVV10 search for saddles and their ends in our DFT code, with the learned potential PET-MAD choosing the steps (149 atoms): 1,098 s on 16 vCPUs (AMD EPYC).", "rev-vdW-DF2 single point of a molecule in our DFT code, with a search for lower electronic states (5 atoms): 12 s on 8 vCPUs (AMD EPYC).", "RPBE single point of a molecule in our DFT code, with a search for lower electronic states (5 atoms): 7 s on 8 vCPUs (AMD EPYC).", "HSE06-D3(BJ) single point of a molecule in our DFT code, with a search for lower electronic states (5 atoms): 16 s on 8 vCPUs (AMD EPYC).", "rev-vdW-DF2 single point in our DFT code, with a search for lower electronic states (144 atoms): 60 s on 16 vCPUs (AMD EPYC).", "RPBE single point in our DFT code, with a search for lower electronic states (144 atoms): 62 s on 16 vCPUs (AMD EPYC).", "HSE06-D3(BJ) single point in our DFT code, with a search for lower electronic states (144 atoms): 25 s on one H200.", "rev-vdW-DF2 single points on 3 structures in our DFT code, with a search for lower electronic states (149 atoms): 272 s on 16 vCPUs (AMD EPYC).", "RPBE single points on 3 structures in our DFT code, with a search for lower electronic states (149 atoms): 275 s on 16 vCPUs (AMD EPYC).", "HSE06-D3(BJ) single points on 3 structures in our DFT code, with a search for lower electronic states (149 atoms): 67 s on one H200.", "r²SCAN+rVV10 force constants by finite differences in our DFT code, 4 runs (144 to 149 atoms): 476 to 1,488 s each on 16 vCPUs (AMD EPYC).", "r²SCAN+rVV10 force constants by finite differences in our DFT code (5 atoms): 65 s on 8 vCPUs (AMD EPYC)."]}